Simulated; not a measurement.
{"formula": "Y2ZnO4", "space_group": "C2/m", "property": "point defect", "of": {"defect": "Zr on Y's site", "site": ["Y", "4i", 0.1132, 0, 0.4517]}, "method": {"name": "r²SCAN supercell at one k-point, searched from several starting structures in PBEsol, corrected for its size, and set against HSE06's band edges", "program": "VASP 6.6.1, with our DFT code for the band edges and the permittivity, and pydefect 0.10.1 for the correction"}, "notes": ["The remaining notes are on the crystal's structure and ground state.", "The gap in r²SCAN is typically 20 to 30% too narrow, by our tests."], "caution": "Some of these results are doubtful; see the notes after them.", "values": {"host_band_gap_eV": 4.63, "stable_charges": null, "transition_levels": [{"charges": "+1/0", "above_valence_band_eV": null, "below_conduction_band_eV": null}], "formation_energy_with_fermi_level_at_valence_band_top_eV": {"+1": -2.73, "0": null}, "formation_energy_with_fermi_level_in_mid_gap_eV": -0.41, "growth_for_these_energies": {"favours_the_defect": "most", "chemical_potentials_from_elements_at_0_K_eV": {"Zr": -4.9, "Y": -4.77}, "in_equilibrium_with": ["the phases into which the crystal would decompose, in its place", "elemental Zn", "solid Y₂O₃ from the Materials Project", "solid ZnO from the Materials Project", "solid Y₄Zr₃O₁₂ from the Materials Project"]}}, "structure": {"cell": {"a": 13.357, "b": 3.541, "c": 9.724, "beta": 121.08}, "sites": [["Y", "4i", 0.1132, 0, 0.4517], ["Y", "4i", 0.3433, 0, 0.1874], ["Zn", "4i", 0.349, 0, 0.7898], ["O", "4i", 0.0809, 0, 0.6544], ["O", "4i", 0.2548, 0, 0.3677], ["O", "4i", 0.298, 0, 0.9326], ["O", "4i", 0.4546, 0, 0.7211]], "relaxed_in": "r²SCAN", "starting_structure": "a guess, made by putting other elements into another crystal's structure, and relaxing or resizing it with learned potentials"}, "ground_state": {"method": "r²SCAN", "program": "our DFT code", "energy_above_hull_meV_per_atom": 63, "magnetic_order": "none"}, "notes_on_the_results": {"notes": ["Charges from +1 to −1 were calculated, in a supercell of 70 atoms whose images lie 9.7 Å apart. There, at one mean-value k-point, away from Γ, VASP relaxed 13 defect structures with PBEsol, and then, with r²SCAN, the best at each charge that the defect held. A relaxation stops, often at its first step in the second functional, once it is predicted to gain under 4 meV more in the first or 8 meV in the second, and that gain is counted. One that runs out of steps may have up to 50 meV left. The size correction (after Kumagai and Oba) uses a static permittivity of 11 to 25 by axis. Of two sites it is on the one that is lowest at a charge of +1, by 0.15 eV in PBEsol. Its other charges were started only there, and on another site its levels may differ.", "Aligned by the mean electrostatic potential, HSE06's valence-band top lies 0.76 eV below r²SCAN's, and its conduction-band bottom 0.33 eV above r²SCAN's, whose gap is 3.53 eV with the supercell's settings. Unless it is said below, a deep level stays put while those edges move, so its depth changes by that edge's shift.", "The level (+1/0) isn't settled: at a charge of 0, the search for a trapped electron found only one that has at most a quarter of its orbital on any one atom, and whose depth this method can't give. Such a carrier can still be a small polaron that one atom shares with its neighbours. By r²SCAN or r²SCAN+rVV10, with the self-interaction taken out, most that we examined had over two thirds of their orbital on seven atoms.", "At a charge of +1, it has 7 O at 2.09 to 2.37 Å, where Y had 7 O at 2.23 to 2.48 Å. At a charge of −1, it has 7 O at 2.11 to 2.34 Å, where Y had 7 O at 2.23 to 2.48 Å, and 4 Zn atoms have moved 0.7 to 0.9 Å off their sites.", "These energies put the crystal 63 meV per atom above its competing phases of other formulas, so it is taken as level with them, which narrows the chemical potentials' range or fixes them.", "At a charge of −1 at least one starting structure didn't settle, or rearranged the whole cell, and is left out. Where Zr has a partly filled d or f shell, its levels are less sure, since r²SCAN misplaces such a shell.", "These further numbers aren't settled. A state at a charge of 0 isn't counted, since a carrier might trap itself more deeply. If it is counted, then by r²SCAN's own states, at +1, 0 and −1, the metastable (+1/0) lies 0.89 eV below the conduction-band bottom. At a charge of 0 the search for a trapped electron found one that is bound by 1.15 eV, but only 24% of it lies on its leading atom. The distortion that traps the electron costs 1.96 eV, so that its light would peak at 1.52 eV.", "At a charge of −1, but for the move of the conduction-band bottom to HSE06's, electrons are bound hardly more deeply than in the perfect crystal, if at all, and may lie on the host. So that charge isn't counted. Whether a charge more negative than 0 is stable isn't known, since that turns on an energy that this method can't give.", "These numbers aren't settled, and are only for information. The charges that came out stable are +1 and −1. With the Fermi level at the valence-band top, the formation energy came out at 1.87 eV or less at a charge of 0 and 4.14 eV at −1. A bound isn't a run's energy, but that of the next charge with a weakly bound carrier added. Counted from the valence-band top, the runs put the level (+1/−1) at 3.43 eV.", "O₂ is taken as no richer than at 1000 K and 1 bar, and all else is at 0 K. With the Fermi level less than 2.73 eV above the valence-band top its energy is below zero, so it would form until it had pushed the Fermi level back. No growth is in equilibrium with so unstable a crystal. Its own atoms' chemical potentials are on average 0.06 eV higher than those that are used, and one element's may be many times that, which would shift the formation energies, but not the levels.", "Only the nearest neighbours are listed, so longer bonds may be left out. HSE06 often makes so wide a gap too narrow, by a few tenths of an eV or, in the widest, by over 2 eV, so levels may lie further from one edge or both than is given, and one just inside the true gap may be missed. The edges' error also passes into the formation energies of charged states, and of those with a shallow or localised carrier."], "on_the_method": {"known_error": "Twenty donors' levels were 0.15 eV from measured ones on average, but the seven deeper than 0.1 eV were 0.4 off and the worst 1.4; formation energies were 0.5 eV off for Schottky and Frenkel pairs, nearly all in halides, and a like calculation of neutral oxygen vacancies was 0.8 eV off."}}, "run_times": {"this_property": ["Our DFT code, r²SCAN single point (14 atoms, 54 k-points): 9 s on 4 vCPUs (Intel Xeon).", "Our DFT code, HSE06 single point with band energies (14 atoms, 36 k-points, bands at 2 k-points): 43 s on 16 vCPUs (Intel Xeon).", "Our DFT code, r²SCAN single point with band energies (14 atoms, 108 k-points, bands at 4 k-points): 16 s on 4 vCPUs (Intel Xeon).", "Our DFT code, r²SCAN DFPT Γ-point phonons, permittivity and Born charges with their ground state (14 atoms, 54 k-points, further k-points of its own for the field's response): 34 s on 16 vCPUs (AMD EPYC).", "pydefect, finite-size charge corrections, 19 runs: 2 to 4 s each on 4 vCPUs, summing to 45 s.", "Its runs, timed or not, include those on the perfect crystal, and any on an element, but not those behind its hull of competing phases."]}}